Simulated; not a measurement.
{"formula": "C7H16NPSi", "space_group": "P2_1/m", "property": "electric field gradients and quadrupole couplings", "method": {"name": "r²SCAN+rVV10", "program": "dft", "known_error": "In our tests on 74 crystals, 83 quadrupole couplings of various elements lay typically 10% from the measured ones, and within 25% four times in five, though small ones can be far off."}, "notes": ["The gradients are for atoms at rest. Vzz is the tensor's principal value of largest size. A coupling is the size of eQVzz/h, for the isotope's tabulated quadrupole moment Q (Stone, IAEA, INDC(NDS)-0833, 2021). A site's number counts its element's sites in the structure's order.", "Our tests had no ²H, and no ¹⁴N in a molecule. Where water or a CH₃, NH₃ or NH₄ group turns, a measured coupling is an average, and can be far smaller.", "The remaining notes are on the crystal's structure and ground state.", "In a crystal of molecules, the gap in r²SCAN+rVV10 was typically 35 to 45% narrower than by G₀W₀ in our tests."], "structure": {"cell": {"a": 7.105, "b": 9.715, "c": 7.958, "beta": 112.09}, "sites": [["N", "2e", 0.051, 0.25, 0.0957], ["H", "2e", 0.3664, 0.25, 0.1992], ["H", "2e", 0.796, 0.25, 0.4496], ["H", "4f", 0.1246, -0.0011, 0.3714], ["H", "4f", 0.1387, 0.1165, 0.8321], ["H", "4f", 0.2285, 0.0904, 0.5787], ["H", "4f", 0.2837, 0.6588, 0.7582], ["H", "4f", 0.2549, 0.0277, 0.0406], ["H", "4f", 0.3561, 0.0881, 0.4276], ["H", "4f", 0.4064, 0.1192, 0.9438], ["Si", "2e", 0.0642, 0.25, 0.3244], ["C", "2e", 0.2466, 0.25, 0.0638], ["C", "2e", 0.7982, 0.25, 0.3128], ["C", "2e", 0.8814, 0.25, 0.9538], ["C", "4f", 0.2056, 0.0923, 0.435], ["C", "4f", 0.263, 0.1198, 0.9648], ["P", "2e", 0.6801, 0.25, 0.7804]], "relaxed_in": "r²SCAN+rVV10", "starting_structure": "a measured one from the Crystallography Open Database"}, "values": {"sites": {"N": {"Vzz_1e21_V_per_m2": -6.97, "asymmetry": 0.65, "Vzz_axis": "along b", "isotope": "14N", "quadrupole_coupling_size_MHz": 3.45, "highest_NQR_line_MHz": 3.14}, "H1": {"Vzz_1e21_V_per_m2": 2.66, "asymmetry": 0.08, "isotope": "2H", "quadrupole_coupling_size_MHz": 0.184, "highest_NQR_line_MHz": 0.141}, "H2": {"Vzz_1e21_V_per_m2": 2.81, "asymmetry": 0.02, "isotope": "2H", "quadrupole_coupling_size_MHz": 0.194, "highest_NQR_line_MHz": 0.147}, "H3": {"Vzz_1e21_V_per_m2": 2.88, "asymmetry": 0.02, "isotope": "2H", "quadrupole_coupling_size_MHz": 0.199, "highest_NQR_line_MHz": 0.15}, "H4": {"Vzz_1e21_V_per_m2": 2.8, "asymmetry": 0.03, "isotope": "2H", "quadrupole_coupling_size_MHz": 0.193, "highest_NQR_line_MHz": 0.147}, "H5": {"Vzz_1e21_V_per_m2": 2.86, "asymmetry": 0.02, "isotope": "2H", "quadrupole_coupling_size_MHz": 0.198, "highest_NQR_line_MHz": 0.149}, "H6": {"Vzz_1e21_V_per_m2": 2.85, "asymmetry": 0.02, "isotope": "2H", "quadrupole_coupling_size_MHz": 0.197, "highest_NQR_line_MHz": 0.149}, "H7": {"Vzz_1e21_V_per_m2": 2.71, "asymmetry": 0.03, "isotope": "2H", "quadrupole_coupling_size_MHz": 0.187, "highest_NQR_line_MHz": 0.142}, "H8": {"Vzz_1e21_V_per_m2": 2.85, "asymmetry": 0.02, "isotope": "2H", "quadrupole_coupling_size_MHz": 0.197, "highest_NQR_line_MHz": 0.149}, "H9": {"Vzz_1e21_V_per_m2": 2.76, "asymmetry": 0.03, "isotope": "2H", "quadrupole_coupling_size_MHz": 0.191, "highest_NQR_line_MHz": 0.144}, "Si": {"Vzz_1e21_V_per_m2": 5.79, "asymmetry": 0.03}, "C1": {"Vzz_1e21_V_per_m2": 3.51, "asymmetry": 0.1}, "C2": {"Vzz_1e21_V_per_m2": -1.0, "asymmetry": 0.03}, "C3": {"Vzz_1e21_V_per_m2": -2.61, "asymmetry": 0.3}, "C4": {"Vzz_1e21_V_per_m2": -0.99, "asymmetry": 0.17}, "C5": {"Vzz_1e21_V_per_m2": 0.72, "asymmetry": 0.45}, "P": {"Vzz_1e21_V_per_m2": 8.56, "asymmetry": 0.05}}}, "ground_state": {"method": "r²SCAN+rVV10", "program": "dft", "energy_above_hull_meV_per_atom": 166, "magnetic_order": "none"}, "notes_on_the_results": {"notes": ["By Löwdin's projections, N's p orbital along the axis of Vzz holds 1.58 electrons, and the two across it 1.27 each on average. These counts move charge from anions to cations, so they compare only between sites with like neighbours, and to about 0.03 electron. In our tests such counts followed large changes of a gradient, but not always those of about 10%.", "The remaining notes are on the crystal's structure and ground state.", "Its volume ends 7% smaller than in the measured structure from which it began. The calculation leaves out thermal and zero-point expansion."]}, "run_times": {"this_property": ["r²SCAN+rVV10 single point with electric field gradients (52 atoms, 90 k-points): 13 s on 16 vCPUs (AMD EPYC).", "r²SCAN+rVV10 single point (52 atoms, 90 k-points): 11 s on 16 vCPUs (AMD EPYC).", "Together these used 6.4 vCPU-minutes."]}}